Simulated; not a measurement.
{"reaction": "Ir(dmae)3 → Ir(dmae)2 + dmae", "what": "Loss of dmae from tris(2-dimethylaminoethoxo)iridium as a radical, in the gas", "ligands": {"dmae": "2-dimethylaminoethoxo"}, "about": "Each species is calculated as one uncharged molecule in vacuum, in its lowest form found, whatever its form in a real solid, liquid or vapour. Molecules are chosen to fill series, and some have never been made.", "series": ["Loss of dmae from M(dmae)3 as a radical, in the gas", "Loss of X from IrX3 as a radical, in the gas"], "method": {"program": "The DFT code, in Gaussian basis sets, with all electrons and scalar relativity (X2C).", "structures": "Shapes, conformers and spins were searched with the learned potential OrbMol-v2. The lowest few of each spin were then relaxed in PBE0-D3(BJ), which also gave the harmonic vibrations. That used x2c-TZVPPall on C and H, and the energies' basis on other atoms.", "energies": "Single points on those structures, each with a search for lower electronic states, in x2c-TZVPPall (quadruple zeta from K on) with added diffuse functions, and with no counterpoise correction. Open shells are unrestricted, and so is a singlet where that lowers it. Each species has the spin that is lowest in ωB97M-V, which is the main method. ωB97M(2) is a double hybrid. Its second-order term can fail badly for a partly filled d shell, above all in the first row.", "thermal_terms": "An ideal gas at 1 bar, of rigid rotors with PBE0-D3(BJ)'s unscaled harmonic vibrations. The entropy of modes under about 100 cm⁻¹ is damped by Grimme's formula. Only one conformer counts, so entropies and free energies of floppy molecules are rough. All the methods share these terms, and the spin–orbit shift.", "charges_and_bond_orders": "Intrinsic charges and spin populations come from the DFT code's own form of intrinsic atomic orbitals, and bond orders are Wiberg–Mayer indices in similar orbitals.", "spin_orbit_coupling": "Its shift is that of self-consistent two-component PBE0, in a triple-zeta basis with spin–orbit core potentials on heavy atoms. A light degenerate radical has its first-order lowering instead, and a free F, Cl or Br atom has its hydride's shift plus that lowering (an atom's from the DFT code's built-in PBE atom)."}, "check_against_measurements": "This reaction counts as unchecked, as the check had too few cases like it. On 30 measured transition metals' bond enthalpies (nearly all to F, Cl or methyl, and none of them to Zr or Hf), ωB97M-V is off by a mean of 18 kJ/mol (4.8%), and passes the marks that were set beforehand.", "check_of_the_search": "Of 139 random reactions that were searched again, with 2.5 times the effort and other random starts, 0 of 263 species and 2 of 32 saddles came out over 4 kJ/mol lower. The largest fall in a barrier was 41 kJ/mol (13%). The reaction enthalpies moved by a mean of 0.1 kJ/mol (0.04%). That leaves out 1 whose repeat hadn't ended.", "doubts": ["Some of these results are doubtful; see the notes after them."], "products_less_reactants": {"enthalpy_at_298_K_kJ_per_mol": {"ωB97M-V": 229.0, "PBE0-D3(BJ)": 194.5, "r²SCAN-D4": 182.6, "ωB97M(2)": 244.5}, "agreement": "The 4 values agree on its sign. They span 62 kJ/mol, or 27% of ωB97M-V's.", "its_parts_kJ_per_mol": {"ωB97M-V electronic energy": 242.2, "spin–orbit shift": 1.8, "PBE0-D3(BJ) zero-point energy": -20.4, "heating to 298 K": 5.3}, "PBE0-D3(BJ)_entropy_at_298_K_J_per_mol_K": 264, "ωB97M-V_Gibbs_energy_at_1_bar_kJ_per_mol": {"298 K": 150, "500 K": 99, "700 K": 48}, "D3(BJ)_dispersion's_part_of_PBE0's_value_kJ_per_mol": 51.3}, "the_broken_bond_in_PBE0-D3(BJ)": {"ligand": "dmae", "binds": "by 2 of its 2 possible donor atoms", "distances_Å": {"Ir–O": 1.997, "Ir–N": 2.219}, "sum_of_those_bonds'_orders": 0.9, "ligand's_intrinsic_charge_e": -0.34, "ligand's_Bader_charge_e": -0.43, "electronic_energy_to_part_the_unrelaxed_fragments_kJ_per_mol": 499, "their_relaxation_afterwards_kJ_per_mol": {"the rest": -250, "the ligand": -40}}, "ceilings_on_the_rate": {"method": "A rough ceiling, as no path was searched: the equilibrium constant, times the rate at which the two products would rejoin if every collision of hard spheres 5 Å across did so, and at most kT/h. A barrier to rejoining, a change of spin or the need to line up makes the real rate lower, perhaps by powers of ten. It's the forward rate alone, in the high-pressure limit, so a small molecule at a reactor's pressure can be far slower, and a surface far faster. The rates aren't checked against measurements, and an error of 10 kJ/mol changes one 8-fold at 300 °C. The methods share their entropies, whose error can be tenfold too, and isn't in the spread.", "200 °C": {"log10_of_the_rate_per_s": {"ωB97M-V": -2.0, "PBE0-D3(BJ)": 1.8, "r²SCAN-D4": 3.1, "ωB97M(2)": -3.7}, "spread_across_methods_in_powers_of_ten": 6.8, "in_ωB97M-V": {"set_by": "the products' parting", "ΔH_kJ_per_mol": 228, "log10_of_the_prefactor_of_exp(−ΔH/RT)_per_s": 23.2}}, "300 °C": {"log10_of_the_rate_per_s": {"ωB97M-V": 2.3, "PBE0-D3(BJ)": 5.5, "r²SCAN-D4": 6.6, "ωB97M(2)": 0.9}, "spread_across_methods_in_powers_of_ten": 5.6, "in_ωB97M-V": {"set_by": "the products' parting", "ΔH_kJ_per_mol": 227, "log10_of_the_prefactor_of_exp(−ΔH/RT)_per_s": 23.0}}, "400 °C": {"log10_of_the_rate_per_s": {"ωB97M-V": 5.3, "PBE0-D3(BJ)": 8.0, "r²SCAN-D4": 8.9, "ωB97M(2)": 4.1}, "spread_across_methods_in_powers_of_ten": 4.8, "in_ωB97M-V": {"set_by": "the products' parting", "ΔH_kJ_per_mol": 226, "log10_of_the_prefactor_of_exp(−ΔH/RT)_per_s": 22.9}}}, "species": [{"species": "Ir(dmae)3", "name": "tris(2-dimethylaminoethoxo)iridium", "formula": "C12H30IrN3O3", "spin": "singlet", "spins_tried": ["singlet", "triplet", "quintet"], "starts_relaxed": {"by the learned potential": 46, "by DFT, until clearly higher": 8}, "in_PBE0-D3(BJ)": {"bonds_to_the_centre": [{"ligand": "dmae", "count": 3, "binds": "by 2 of its 2 possible donor atoms", "distances_Å": {"Ir–O": 1.996, "Ir–N": 2.218}, "sum_of_those_bonds'_orders": 0.9, "ligand's_intrinsic_charge_e": -0.34}], "angles_degrees": {"N–Ir–N": [102], "N–Ir–O": [82, 86, 170], "O–Ir–O": [90]}, "centre's_charge_e": {"intrinsic": 1.02, "Bader": 1.3}, "dipole_moment_D": 7.25, "highest_filled_level_eV": -4.5, "orbital_gap_eV": 4.06, "zero_point_energy_kJ_per_mol": 1155.7, "entropy_at_298_K_J_per_mol_K": 594, "strongest_harmonic_infrared_bands_[cm⁻¹,km/mol]": [[1144, 268], [2980, 295], [3012, 186], [3021, 166], [3031, 427]], "atoms_Å": "Ir 0.000 0.000 0.000; O 1.764 0.595 -0.721; C 2.197 1.686 0.006; C 2.206 1.305 1.468; N 0.844 0.843 1.870; C 0.991 -0.068 3.004; C 0.088 2.014 2.341; H 3.218 1.959 -0.297; H 1.560 2.569 -0.154; H 2.891 0.466 1.598; H 2.525 2.116 2.135; H 0.016 -0.423 3.329; H 1.600 -0.921 2.716; H 1.480 0.440 3.846; H -0.047 2.710 1.520; H -0.897 1.700 2.682; H 0.618 2.481 3.179; O -0.734 1.828 -0.326; C -2.066 1.719 -0.676; C -2.774 0.935 0.405; N -2.107 -0.390 0.576; C -2.761 -1.348 -0.328; C -2.348 -0.846 1.944; H -2.520 2.717 -0.746; H -2.199 1.227 -1.651; H -2.671 1.480 1.345; H -3.842 0.781 0.213; H -2.595 -1.044 -1.357; H -3.831 -1.403 -0.095; H -2.323 -2.335 -0.194; H -1.933 -0.131 2.650; H -3.424 -0.939 2.136; H -1.878 -1.814 2.106; O -0.555 -0.534 -1.841; C 0.364 -1.437 -2.339; C 0.483 -2.579 -1.357; N 0.864 -2.044 -0.016; C 2.333 -2.028 0.066; C 0.380 -2.978 0.999; H 0.018 -1.833 -3.304; H 1.348 -0.975 -2.507; H 1.204 -3.348 -1.658; H -0.497 -3.048 -1.258; H 2.728 -1.336 -0.670; H 2.640 -1.683 1.052; H 2.721 -3.042 -0.088; H -0.701 -3.069 0.932; H 0.643 -2.624 1.993; H 0.821 -3.972 0.850"}}, {"species": "Ir(dmae)2", "name": "bis(2-dimethylaminoethoxo)iridium", "formula": "C8H20IrN2O2", "spin": "doublet", "⟨S²⟩_in_ωB97M-V": 0.754, "spins_tried": ["doublet", "quartet"], "starts_relaxed": {"by the learned potential": 38, "by DFT, until clearly higher": 3}, "in_PBE0-D3(BJ)": {"bonds_to_the_centre": [{"ligand": "dmae", "count": 2, "binds": "by 2 of its 2 possible donor atoms", "distances_Å": {"Ir–O": 1.952, "Ir–N": 2.08}, "sum_of_those_bonds'_orders": 1.06, "ligand's_intrinsic_charge_e": -0.29}], "angles_degrees": {"N–Ir–N": [180], "N–Ir–O": [84, 96], "O–Ir–O": [178]}, "centre's_charge_e": {"intrinsic": 0.58, "Bader": 0.85}, "centre's_intrinsic_spin_population": 0.77, "dipole_moment_D": 0.12, "highest_filled_level_eV": -4.55, "orbital_gap_eV": 3.83, "zero_point_energy_kJ_per_mol": 767.0, "entropy_at_298_K_J_per_mol_K": 502, "strongest_harmonic_infrared_bands_[cm⁻¹,km/mol]": [[546, 104], [1110, 231], [2958, 193], [3012, 298], [3022, 315]], "atoms_Å": "Ir 0.000 0.000 0.000; O -1.822 -0.311 -0.629; C -1.946 -0.274 -2.017; C -0.915 0.667 -2.607; N 0.410 0.377 -2.004; C 1.313 1.519 -2.178; C 1.019 -0.803 -2.631; H -1.832 -1.282 -2.447; H -2.946 0.075 -2.305; H -1.169 1.689 -2.325; H -0.856 0.603 -3.701; H 0.862 2.401 -1.729; H 2.247 1.306 -1.660; H 1.503 1.701 -3.243; H 1.955 -1.024 -2.122; H 0.355 -1.659 -2.527; H 1.210 -0.613 -3.696; O 1.836 0.240 0.618; C 2.015 -0.069 1.966; C 0.739 0.206 2.736; N -0.409 -0.382 2.003; C -0.490 -1.830 2.241; C -1.666 0.235 2.438; H 2.824 0.537 2.396; H 2.316 -1.122 2.089; H 0.771 -0.178 3.764; H 0.572 1.283 2.766; H -1.300 -2.237 1.639; H 0.441 -2.305 1.939; H -0.678 -2.032 3.303; H -2.477 -0.162 1.830; H -1.851 0.026 3.499; H -1.608 1.310 2.279"}}, {"species": "dmae", "name": "2-dimethylaminoethoxyl radical", "formula": "C4H10NO", "smiles": "CN(C)CC[O]", "spin": "doublet", "⟨S²⟩_in_ωB97M-V": 0.758}], "notes_on_the_results": {"doubts": ["Without the double hybrid the functionals' values of the reaction energy still span 46 kJ/mol, and no CCSD(T) decides between them."]}, "run_times": ["search over shapes, conformers and spins, with the learned potential OrbMol-v2, 3 runs (16 to 49 atoms): 62 to 931 s each on 4 vCPUs (AMD EPYC).", "PBE0-D3(BJ) relaxations and vibrations, in the DFT code (49 atoms): 2,135 s on 32 vCPUs (AMD EPYC).", "single points in four functionals, with PBE0's charges and bond orders, in the DFT code (49 atoms): 550 s on 32 vCPUs (AMD EPYC).", "PBE0-D3(BJ) relaxations and vibrations, in the DFT code (33 atoms): 1,289 s on 16 vCPUs (AMD EPYC).", "single points in four functionals, with PBE0's charges and bond orders, in the DFT code (33 atoms): 483 s on 16 vCPUs (AMD EPYC).", "PBE0-D3(BJ) relaxations and vibrations, in the DFT code (16 atoms): 90 s on 4 vCPUs (AMD EPYC).", "single points in four functionals, with PBE0's charges and bond orders, in the DFT code (16 atoms): 119 s on 4 vCPUs (AMD EPYC).", "PBE0 single points without and with spin–orbit coupling, in the DFT code, 2 runs (33 to 49 atoms): 74 to 236 s each on 16 vCPUs (AMD EPYC).", "PBE0 single points without and with spin–orbit coupling, in the DFT code (16 atoms): 62 s on 4 vCPUs (AMD EPYC).", "PBE0-D3(BJ) single points of the two unrelaxed fragments, in the DFT code (33 atoms): 42 s on 16 vCPUs (AMD EPYC)."]}